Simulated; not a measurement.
{"material": "R-3c Ni₃C(01-12) on P6/mmm TaB₂(10-11)", "family": "joints between two conductors", "design": {"substrate": "TaB2", "film": "Ni3C", "fit": 1}, "method": "One abrupt interface between two stoichiometric slabs in vacuum, at 0 K, with the film strained to the substrate. Indices are on the axes of each space group's standard setting. Each crystal was relaxed beforehand in r²SCAN+rVV10 in VASP. The learned potential PET-MAD ranked its faces and endings, and with D3 chose the arrangement, and but for magnetic metals and some other magnets set the film's thinning and inner displacements and each slab's far face, which DFT holds as they are. r²SCAN+rVV10 in our DFT code (PAW, 480 eV, dipole correction) relaxed up to 6 Å on each side of the interface, and the same atoms of each slab alone, for up to three pairs of endings. The values are those of the pair with the highest work of separation less the cost of its two cuts, which is the potential's less what the bare slabs gain in DFT.", "check_against_measurements": {"summary": "The works were compared with published values for 30 pairs. The 6 pairs of solid elements, whose values rest on estimated surface energies, were 0.27 J/m² off (root mean square), but the 24 of a metal on a carbide, nitride or boride, mostly measured as liquid drops and then raised by 28% (the median by which the solid metals' calculated surface energies exceed their liquids' measured surface tensions), were 1.3 J/m² too high on average, and their differences hardly beat predicting none (1.15 against 1.26 J/m²). The work functions of 41 faces, nearly all of elements, were 0.31 eV off, and 0.11 eV too low on average. Works between other compounds, and the distance, are unchecked. About a fifth of the library was added after this comparison: most of its magnets, ordered alloys and semimetals, every crystal of over 24 atoms, and those with Pr, Nd or a noble gas.", "properties": {"work of separation": {"bar": "missed, with an error in a change of 1.18 J/m², against a bar of 0.45 and 1.44 for predicting no change", "least_change_taken_as_resolved": "1.45 J/m²"}, "contact potential": {"bar": "missed, with an error in a change of 0.41 eV, against a bar of 0.30 and 0.82 for predicting no change", "least_change_taken_as_resolved": "0.45 eV"}}}, "warnings": ["Nothing tests how far the two crystals would react in time, or whether this interface could be grown. Other faces, endings or oxygen contents can give very different values."], "caution": "Some of these results are doubtful; see the notes after them.", "substrate": {"formula": "TaB2", "space_group": "P6/mmm", "lattice_lengths_A": [3.082, 3.082, 3.31], "face": "(10-11)", "cells_in_the_ending": 1, "outer_planes_before_relaxing": "B, Ta at 0.3 Å, B at 0.7 Å, B at 2.1 Å", "on_the_relaxed_bare_face": "each element's outermost atom lies at a depth of 0.0 Å for B and 0.4 Å for Ta", "bare_work_function_eV": 4.5}, "film": {"formula": "Ni3C", "space_group": "R-3c", "lattice_lengths_A": [4.548, 4.548, 12.779], "face": "(01-12)", "cells_in_the_ending": 1, "outer_planes_before_relaxing": "Ni₂, Ni₂ at 1.1 Å, C₂ at 1.7 Å, Ni₂ at 2.3 Å", "on_the_relaxed_bare_face": "each element's outermost atom lies at a depth of 0.0 Å for Ni and 1.5 Å for C", "note": "The lattice lengths are the unstrained crystal's, and the bare levels the strained film's.", "bare_work_function_eV": 4.64}, "fit": "3 cells of Ni₃C(01-12) on 5 of TaB₂(10-11), with [2-1-10] along [2-1-1-3], in 65.5 Å² and 186 atoms; the film is strained by +0.8% and −4.8% in the plane and +1.8% along its normal", "values": {"work_of_separation_J_per_m2": 4.13, "shortest_distance_across_A": 1.95, "contact_potential_eV": 0.13}, "standard_errors": {}, "definitions": {"work_of_separation_J_per_m2": "The energy to part the interface into two relaxed slabs, with the film still strained.", "shortest_distance_across_A": "The shortest distance between an atom of the substrate and one of the film.", "contact_potential_eV": "The film's work function less the substrate's, on the bare faces that join."}, "search": ["the learned potential PET-MAD, with D3's dispersion, relaxed 32 placings of 2 pairs of endings, and has a work of separation of 4.61 J/m² for this one", "TaB₂ ends, before relaxing and in one cell of its face, in B, Ta at 0.3 Å, B at 0.7 Å, B at 2.1 Å", "Ni₃C ends, before relaxing and in one cell of its face, in Ni₂, Ni₂ at 1.1 Å, C₂ at 1.7 Å, Ni₂ at 2.3 Å"], "other_endings": ["in the same DFT with Ni₃C ending in Ni₂, C₂ at 0.6 Å, Ni₂ at 1.2 Å, Ni₂ at 2.3 Å, which ranks 1.42 J/m² behind: contact potential +0.34 eV and work of separation 2.70 J/m², with a bare work function of 4.84 eV for Ni₃C and C–B nearest across (its joined cell's furthest atom, of C, moved 1.07 Å)"], "bonding": "shortest distance across 1.95 Å (Ni–B, the film's atom first); contacts within 1.17 times their covalent radii and 0.7 Å of both atoms' shortest: Ni–B 22.9 per nm² at 1.95–2.35 Å, Ni–Ta 16.8 per nm² at 2.50–3.16 Å", "structure": {"cell_A": [[1.541, 4.252, 0.0], [-13.869, 4.252, 0.0], [0.0, 0.0, 38.4]], "symbols": "B Ta B B Ta B B Ta B B Ta B B Ta B B Ta B B Ta B B Ta B B Ta B B Ta B B Ta B B Ta B B Ta B B Ta B B Ta B B Ta B B Ta B B Ta B B Ta B B Ta B B Ta B B Ta B B Ta B B Ta B B Ta B B Ta B B Ta B B Ta B B Ta B B Ta B Ni Ni C C Ni Ni Ni Ni Ni Ni C C Ni Ni Ni Ni Ni Ni C C Ni Ni Ni Ni Ni Ni C C Ni Ni Ni Ni Ni Ni C C Ni Ni Ni Ni Ni Ni C C Ni Ni Ni Ni Ni Ni C C Ni Ni Ni Ni Ni Ni C C Ni Ni Ni Ni Ni Ni C C Ni Ni Ni Ni Ni Ni C C Ni Ni Ni Ni Ni Ni C C Ni Ni Ni Ni Ni Ni C C Ni Ni Ni Ni", "substrate_atoms": 90, "positions_from_the_learned_potential_A": [[-10.79, 6.09, 6.85], [-9.24, 4.31, 7.26], [-9.24, 6.74, 7.13], [-10.79, 3.59, 8.89], [-10.79, 6.02, 9.25], [-12.33, 4.18, 9.57], [-9.25, 5.32, 10.96], [-10.79, 3.48, 11.31], [-10.79, 5.88, 11.66], [-10.79, 7.0, 13.04], [-9.25, 5.15, 13.38], [-9.25, 7.56, 13.73], [-10.79, 4.43, 15.11], [-10.78, 6.84, 15.47], [-9.26, 4.99, 15.82], [-9.28, 6.11, 17.26], [-10.84, 4.29, 17.47], [-10.8, 6.75, 17.91], [-7.7, 6.09, 6.85], [-6.16, 4.31, 7.26], [-7.7, 2.49, 7.13], [-7.7, 3.59, 8.89], [-7.7, 6.02, 9.25], [-9.25, 4.18, 9.57], [-6.16, 5.32, 10.96], [-7.7, 3.48, 11.31], [-7.7, 5.88, 11.66], [-7.7, 7.0, 13.04], [-6.17, 5.15, 13.38], [-7.71, 3.3, 13.74], [-7.72, 4.42, 15.13], [-7.73, 6.82, 15.47], [-6.18, 4.99, 15.8], [-6.18, 6.14, 17.14], [-7.74, 4.26, 17.52], [-7.77, 6.7, 17.86], [-4.62, 6.09, 6.85], [-3.08, 4.31, 7.26], [-4.62, 2.49, 7.13], [-4.62, 3.59, 8.89], [-4.62, 6.02, 9.25], [-6.16, 4.18, 9.57], [-3.08, 5.32, 10.96], [-4.62, 3.48, 11.31], [-4.62, 5.88, 11.66], [-6.16, 2.75, 13.04], [-3.08, 5.15, 13.37], [-4.62, 3.31, 13.73], [-4.62, 4.43, 15.1], [-6.16, 2.58, 15.46], [-3.06, 5.01, 15.79], [-4.61, 1.88, 17.22], [-4.6, 4.33, 17.45], [-6.15, 2.42, 17.88], [0.0, 1.84, 6.85], [-12.33, 4.31, 7.26], [-12.33, 6.74, 7.13], [-12.33, 7.84, 8.89], [0.0, 1.77, 9.25], [0.0, 4.18, 9.57], [-12.33, 5.32, 10.96], [-12.33, 7.73, 11.31], [0.0, 1.63, 11.66], [-0.0, 2.75, 13.04], [-12.33, 5.15, 13.37], [-12.32, 7.56, 13.73], [0.0, 0.19, 15.12], [0.01, 2.61, 15.45], [-12.33, 5.01, 15.78], [-12.31, 6.18, 17.15], [0.03, 0.1, 17.5], [0.06, 2.55, 17.81], [-3.08, 1.84, 6.85], [0.0, 4.31, 7.26], [-1.54, 2.49, 7.13], [-1.54, 3.59, 8.89], [-3.08, 1.77, 9.25], [-3.08, 4.18, 9.57], [-1.54, 1.07, 10.96], [-1.54, 3.48, 11.31], [-3.08, 1.63, 11.66], [-3.08, 2.75, 13.04], [-1.54, 0.9, 13.38], [-1.54, 3.31, 13.73], [-1.53, 4.44, 15.12], [-3.07, 2.6, 15.45], [-1.53, 0.76, 15.8], [-1.52, 1.92, 17.15], [-1.52, 4.33, 17.52], [-3.07, 2.43, 17.86], [-2.42, 5.01, 31.49], [-5.97, 2.27, 31.55], [-7.28, 3.42, 31.17], [-4.22, 4.78, 31.18], [-5.94, 4.55, 30.57], [-3.91, 3.12, 30.54], [-3.75, 5.44, 29.4], [-7.33, 2.62, 29.4], [-5.1, 3.47, 28.32], [-7.12, 4.95, 28.35], [-3.78, 4.65, 27.72], [-6.86, 3.24, 27.72], [-3.99, 1.58, 27.12], [-5.05, 5.79, 27.09], [-6.39, 3.88, 26.03], [-3.84, 3.86, 26.02], [-6.24, 6.18, 24.92], [-5.18, 1.96, 24.95], [-6.48, 3.13, 24.37], [-3.37, 4.52, 24.35], [-5.13, 4.28, 23.78], [-7.73, 4.25, 23.64], [-2.81, 5.17, 22.7], [-6.39, 2.25, 22.77], [-4.23, 3.21, 21.66], [-6.31, 4.87, 21.58], [-2.98, 4.43, 21.04], [-5.94, 3.06, 21.17], [-7.73, 3.04, 20.98], [-4.25, 5.6, 20.37], [-5.93, 3.62, 19.43], [-3.19, 3.61, 19.42], [-7.05, 6.43, 31.49], [-10.59, 3.68, 31.55], [-11.9, 4.84, 31.17], [-8.85, 6.2, 31.18], [-10.56, 5.96, 30.57], [-8.53, 4.54, 30.54], [-8.37, 6.85, 29.4], [-11.96, 4.03, 29.4], [-9.72, 4.89, 28.32], [-11.74, 6.36, 28.35], [-8.4, 6.07, 27.72], [-11.48, 4.66, 27.72], [-8.62, 3.0, 27.12], [-9.68, 7.21, 27.09], [-11.01, 5.3, 26.03], [-8.46, 5.28, 26.02], [-10.86, 7.59, 24.92], [-9.8, 3.38, 24.95], [-11.08, 4.48, 24.25], [-8.01, 5.93, 24.33], [-9.78, 5.71, 23.73], [-12.37, 5.64, 23.67], [-7.66, 6.68, 22.68], [-11.18, 3.81, 22.43], [-8.92, 4.95, 21.49], [-11.04, 6.08, 21.53], [-7.57, 6.02, 20.8], [-10.62, 4.53, 20.68], [-12.25, 3.8, 19.99], [-9.69, 3.27, 19.74], [-9.69, 5.7, 19.3], [-6.35, 5.94, 19.09], [-11.67, 7.85, 31.49], [-1.35, 0.85, 31.55], [-2.65, 2.01, 31.17], [0.4, 3.36, 31.18], [-1.32, 3.13, 30.57], [-13.15, 5.96, 30.54], [0.88, 4.02, 29.4], [-2.71, 1.2, 29.4], [-0.48, 2.05, 28.32], [-2.5, 3.53, 28.35], [0.84, 3.23, 27.72], [-2.24, 1.83, 27.72], [-13.24, 4.42, 27.12], [-0.43, 4.37, 27.09], [-1.76, 2.47, 26.03], [0.78, 2.44, 26.02], [-1.62, 4.76, 24.92], [-0.56, 0.55, 24.95], [-1.81, 1.67, 24.32], [-12.61, 7.35, 24.3], [-0.5, 2.85, 23.71], [-3.08, 2.82, 23.75], [-12.19, 7.97, 22.55], [-1.88, 0.87, 22.61], [0.3, 1.68, 21.38], [-1.69, 3.19, 21.51], [-12.26, 7.21, 20.82], [-1.49, 1.43, 20.89], [-3.25, 1.26, 20.25], [0.32, 4.0, 20.06], [-1.27, 2.04, 19.13], [-12.35, 6.21, 19.17]], "relaxed_positions_A": [[-10.79, 6.09, 6.85], [-9.24, 4.31, 7.26], [-9.24, 6.74, 7.13], [-10.79, 3.59, 8.89], [-10.79, 6.02, 9.25], [-12.33, 4.18, 9.57], [-9.25, 5.32, 10.96], [-10.79, 3.48, 11.31], [-10.79, 5.88, 11.66], [-10.79, 7.0, 13.04], [-9.25, 5.16, 13.38], [-9.25, 7.57, 13.73], [-10.8, 4.44, 15.12], [-10.79, 6.84, 15.47], [-9.27, 5.0, 15.83], [-9.28, 6.12, 17.28], [-10.83, 4.29, 17.46], [-10.8, 6.77, 17.96], [-7.7, 6.09, 6.85], [-6.16, 4.31, 7.26], [-7.7, 2.49, 7.13], [-7.7, 3.59, 8.89], [-7.7, 6.02, 9.25], [-9.25, 4.18, 9.57], [-6.16, 5.32, 10.96], [-7.7, 3.48, 11.31], [-7.7, 5.88, 11.66], [-7.7, 7.0, 13.04], [-6.17, 5.16, 13.37], [-7.71, 3.31, 13.74], [-7.73, 4.43, 15.14], [-7.73, 6.83, 15.47], [-6.19, 5.0, 15.82], [-6.18, 6.15, 17.18], [-7.74, 4.26, 17.53], [-7.76, 6.71, 17.89], [-4.62, 6.09, 6.85], [-3.08, 4.31, 7.26], [-4.62, 2.49, 7.13], [-4.62, 3.59, 8.89], [-4.62, 6.02, 9.25], [-6.16, 4.18, 9.57], [-3.08, 5.32, 10.96], [-4.62, 3.48, 11.31], [-4.62, 5.88, 11.66], [-6.16, 2.75, 13.04], [-3.08, 5.17, 13.38], [-4.63, 3.32, 13.73], [-4.63, 4.45, 15.11], [-6.18, 2.6, 15.45], [-3.07, 5.03, 15.82], [-4.62, 1.89, 17.27], [-4.6, 4.34, 17.46], [-6.17, 2.42, 17.92], [0.0, 1.84, 6.85], [-12.33, 4.31, 7.26], [-12.33, 6.74, 7.13], [-12.33, 7.84, 8.89], [0.0, 1.77, 9.25], [0.0, 4.18, 9.57], [-12.33, 5.32, 10.96], [-12.33, 7.73, 11.31], [0.0, 1.63, 11.66], [0.0, 2.75, 13.04], [-12.33, 5.17, 13.37], [-12.32, 7.57, 13.73], [0.0, 0.2, 15.12], [0.0, 2.63, 15.45], [-12.34, 5.02, 15.81], [-12.32, 6.19, 17.17], [0.02, 0.1, 17.51], [0.06, 2.57, 17.85], [-3.08, 1.84, 6.85], [0.0, 4.31, 7.26], [-1.54, 2.49, 7.13], [-1.54, 3.59, 8.89], [-3.08, 1.77, 9.25], [-3.08, 4.18, 9.57], [-1.54, 1.07, 10.96], [-1.54, 3.48, 11.31], [-3.08, 1.63, 11.66], [-3.08, 2.75, 13.04], [-1.54, 0.91, 13.38], [-1.54, 3.33, 13.73], [-1.53, 4.47, 15.13], [-3.07, 2.62, 15.45], [-1.53, 0.78, 15.81], [-1.52, 1.93, 17.16], [-1.53, 4.34, 17.53], [-3.07, 2.43, 17.89], [-2.42, 5.0, 31.53], [-5.96, 2.26, 31.58], [-7.27, 3.41, 31.21], [-4.22, 4.77, 31.22], [-5.93, 4.54, 30.61], [-3.9, 3.11, 30.58], [-3.74, 5.43, 29.44], [-7.33, 2.61, 29.44], [-5.1, 3.46, 28.35], [-7.11, 4.94, 28.39], [-3.77, 4.64, 27.75], [-6.85, 3.23, 27.76], [-3.99, 1.57, 27.16], [-5.05, 5.78, 27.13], [-6.38, 3.88, 26.07], [-3.83, 3.85, 26.05], [-6.23, 6.17, 24.95], [-5.17, 1.95, 24.98], [-6.48, 3.12, 24.41], [-3.37, 4.51, 24.39], [-5.12, 4.26, 23.81], [-7.72, 4.25, 23.67], [-2.83, 5.17, 22.73], [-6.41, 2.25, 22.81], [-4.25, 3.22, 21.7], [-6.32, 4.87, 21.62], [-2.98, 4.42, 21.07], [-5.96, 3.06, 21.21], [-7.74, 3.05, 21.0], [-4.26, 5.59, 20.43], [-5.88, 3.59, 19.47], [-3.18, 3.62, 19.45], [-7.04, 6.42, 31.53], [-10.59, 3.67, 31.58], [-11.89, 4.83, 31.21], [-8.84, 6.19, 31.22], [-10.56, 5.96, 30.61], [-8.53, 4.53, 30.58], [-8.36, 6.85, 29.44], [-11.95, 4.02, 29.44], [-9.72, 4.88, 28.35], [-11.74, 6.35, 28.39], [-8.4, 6.06, 27.75], [-11.48, 4.65, 27.76], [-8.61, 2.99, 27.16], [-9.67, 7.2, 27.13], [-11.01, 5.29, 26.07], [-8.46, 5.27, 26.05], [-10.86, 7.58, 24.95], [-9.8, 3.37, 24.98], [-11.08, 4.46, 24.26], [-8.01, 5.92, 24.36], [-9.78, 5.7, 23.76], [-12.36, 5.62, 23.7], [-7.66, 6.68, 22.71], [-11.2, 3.79, 22.42], [-8.93, 4.96, 21.51], [-11.05, 6.08, 21.56], [-7.57, 6.02, 20.81], [-10.65, 4.55, 20.67], [-12.27, 3.77, 19.95], [-9.73, 3.24, 19.77], [-9.72, 5.68, 19.33], [-6.38, 5.91, 19.14], [-11.66, 7.84, 31.53], [-1.34, 0.84, 31.58], [-2.65, 2.0, 31.21], [0.41, 3.35, 31.22], [-1.31, 3.12, 30.61], [-13.15, 5.95, 30.58], [0.88, 4.01, 29.44], [-2.7, 1.19, 29.44], [-0.47, 2.04, 28.35], [-2.49, 3.52, 28.39], [0.85, 3.23, 27.75], [-2.23, 1.82, 27.76], [-13.23, 4.41, 27.16], [-0.43, 4.37, 27.13], [-1.76, 2.46, 26.07], [0.79, 2.43, 26.05], [-1.61, 4.75, 24.95], [-0.55, 0.54, 24.98], [-1.8, 1.66, 24.35], [-12.6, 7.34, 24.33], [-0.49, 2.84, 23.74], [-3.07, 2.81, 23.79], [-12.2, 7.98, 22.57], [-1.89, 0.85, 22.63], [0.3, 1.7, 21.43], [-1.71, 3.16, 21.56], [-12.26, 7.2, 20.84], [-1.48, 1.41, 20.91], [-3.24, 1.24, 20.31], [0.33, 3.98, 20.06], [-1.28, 2.02, 19.16], [-12.37, 6.18, 19.19]], "largest_force_eV_per_A": 0.019}, "notes_on_the_results": {"warnings": ["The joined cell has rearranged, moving an atom of Ni in Ni₃C by 1.6 Å, and another search could end elsewhere."]}, "run_times": ["structure search with the learned potential PET-MAD and D3 (186 atoms): 290 s on 16 vCPUs (AMD EPYC).", "r²SCAN+rVV10 relaxation of a slab in our DFT code, 5 runs (90 to 186 atoms): 43 to 482 s each on 16 vCPUs (AMD EPYC).", "r²SCAN+rVV10 single point of a slab in our DFT code, 5 runs (90 to 186 atoms): 54 to 308 s each on 16 vCPUs (AMD EPYC)."]}